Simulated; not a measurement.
{"fragment": "SiH2CH3", "formula": "SiCH5", "face": "NbSi₂(10-12)", "about": "Part of a network of reactions for the thermal atomic layer deposition of NbSi2 on itself. The slab was cut from the crystal at rev-vdW-DF2's lattice (a = 4.810, c = 6.607 Å), and is 7.6 Å thick, with its lowest 52% of atoms held and Si outermost. In rev-vdW-DF2 it had the lowest surface energy, by only 1 to 3%, of 24 endings of 6 low-index faces that aren't polar, each in its smallest cell, at chemical potentials midway between those of the film's equilibria with its two neighbouring solids. In rev-vdW-DF2's tests of this slab with Cl, CO and an adatom, a finer k-mesh than the energies' moved an energy of adsorption by up to 0.006 eV (0.5%), a wider cell (where the site was the same) by 0.01 eV (1.0%), and more held layers by 0.03 eV (2.5%), where the percentages are of those energies' mean size.", "method": "Plane-wave PAW DFT. rev-vdW-DF2 made the structures and vibrations, from starts that learned potentials proposed, and r²SCAN+rVV10, optB88-vdW and RPBE are single points on those structures. optB88-vdW is close kin to rev-vdW-DF2, so their agreement shows little, and RPBE has no dispersion, so it binds large fragments too weakly. A star marks what is adsorbed. Each fragment is alone in its cell on a clean face, where a film that grows is crowded and rough. Energies are electronic, with no zero-point energy unless they say so. The slab is Nb27Si60, with its lowest 45 atoms held, in a cell of 1.53 nm² by 25 Å, with a dipole correction. Its k-mesh is 2×2 shifted for structures and 3×3 shifted for energies, which are extrapolated from a Gaussian smearing of 0.2 eV. Each energy had a search for lower electronic states. rev-vdW-DF2's also tested for a magnet, and the other methods have spin only where it found one. Free molecules and solids were relaxed in rev-vdW-DF2 too, in cells and meshes of their own, and each method has one cutoff for them and the slab. Atoms count as bonded within 1.22 times the sum of their covalent radii plus 0.1 Å, and hollows of different stacking aren't told apart. Wavenumbers are with the slab held still, so by the reduced mass the stretch of a bond to one of its atoms is too low, by up to about half where that atom is much the lighter.", "search": "The learned potential PET-MAD relaxed 40 starts, which were made by docking it at random sites. It then tried 16 changes to the lowest. Another learned potential relaxed 96 more starts. DFT relaxed 5 of the proposed structures.", "known_errors": ["Against 9 binding energies of H, O and small molecules on Ru, Rh and Ir, derived from measurements, the mean absolute error was 0.33 eV (29% of the mean size) in rev-vdW-DF2, 0.49 (43%) in r²SCAN+rVV10, 0.33 (29%) in optB88-vdW and 0.29 (25%) in RPBE. In rev-vdW-DF2, all of them were too strong. RPBE's error is mostly that of NH₃ and two alkanes, which it binds too weakly or not at all. In rev-vdW-DF2, 7 differences between them of over 0.2 eV (0.61 on average) were 25% off, and 100% had the right sign. So rev-vdW-DF2 missed our pass mark (0.2 eV and 25%, with differences under 50% off and 85% right in sign). Trends between faces are barely tested. No measured case had a halogen, a precursor or a large ligand, or was on Mo or a compound.", "A random 75 early fragments were searched again, about three times as hard and from another seed. In rev-vdW-DF2 that found a state over 0.1 eV lower (3% of a mean formation energy) in 6 of them, by at most 0.8 eV. The larger ones among them had had about 50 to 65 starts on PET-MAD, where later ones have 112."], "first_starts_that_became_something_else_on_PET-MAD": {"SiHCH3* + H*": 1}, "formation_energy_eV": {"reaction": "CH4(g) + SiH4(g) → SiH2CH3* + 1.5 H2(g)", "rev-vdW-DF2": -0.85, "r²SCAN+rVV10": -0.88, "optB88-vdW": -0.64, "RPBE": -0.07, "range": "0.81 eV, 133% of their mean size (0.24 eV without RPBE)", "signs": "agree"}, "in_rev-vdW-DF2": {"bonded": "Si to 2 Nb and 2 Si; H to 1 Nb (×2)", "bonds_to_the_slab_Å": {"Si5–Si(s)": [2.5, 2.56], "Si5–Nb(s)": [2.62, 2.69], "H6–Nb(s)": [1.92], "H7–Nb(s)": [1.88]}, "own_bonds_Å": {"C1–H2": 1.1, "C1–H3": 1.1, "C1–H4": 1.1, "C1–Si5": 1.89, "Si5–H6": 1.72, "Si5–H7": 1.72}, "bader_charge_e": -0.37, "bader_charges_e": {"C1": -0.69, "H2": 0.03, "H3": 0.03, "H4": 0.03, "Si5": 1.3, "H6": -0.54, "H7": -0.53}, "work_function_eV": {"clean": 4.98, "with_it": 4.7}, "d_band_centre_of_the_bonded_atoms_when_clean_eV": 0.6, "largest_move_of_a_slab_atom_Å": 0.15, "wavenumbers_cm-1": "92 110 140 208 224 255 563 577 681 754 764 1049 1109 1224 1385 1397 1399 1453 2945 3025 3033", "poses_and_their_eV_above_it_on_the_structures_mesh": [["Si to 2 Nb and 2 Si; H to 1 Nb (×2)", 0.0], ["Si to 1 Nb and 1 Si; H to 1 Nb", 0.1], ["Si to 1 Nb and 1 Si; H to 1 Nb", 0.12], ["Si to 2 Nb and 1 Si; H to 1 Nb (×2)", 0.2], ["Si to 2 Nb and 1 Si; H to 1 Nb", 0.4]], "structure_Å": "C1 0.00 0.00 2.42; H2 -0.44 -0.89 2.91; H3 0.99 0.19 2.86; H4 -0.64 0.87 2.62; Si5 0.16 -0.28 0.57; H6 0.83 -1.87 0.71; H7 -1.43 -0.93 0.44; Nb(s) -1.60 -0.73 -1.42; Nb(s) 1.40 -1.87 -1.12; Si(s) -0.69 1.81 -0.64; Si(s) 2.27 0.66 -0.40"}, "run_times": ["a search for a fragment's poses with the learned potential PET-MAD (94 atoms): 184 s on 16 vCPUs (AMD EPYC).", "relaxations with a learned potential, and not DFT (94 atoms): 16 s on one shared H100.", "rev-vdW-DF2 relaxation of a slab, 6 runs (87 to 94 atoms): 33 to 242 s each on 16 vCPUs (AMD EPYC, Intel Xeon).", "rev-vdW-DF2 single point on a slab, with a search for lower electronic states, 3 runs (87 to 94 atoms): 16 to 274 s each on 16 vCPUs (AMD EPYC).", "r²SCAN+rVV10 single point on a slab, with a search for lower electronic states, 2 runs (87 to 94 atoms): 89 to 127 s each on 16 vCPUs (AMD EPYC).", "optB88-vdW single point on a slab, with a search for lower electronic states, 2 runs (87 to 94 atoms): 48 to 49 s each on 16 vCPUs (AMD EPYC).", "RPBE single point on a slab, with a search for lower electronic states, 2 runs (87 to 94 atoms): 24 to 42 s each on 16 vCPUs (AMD EPYC).", "rev-vdW-DF2 force constants of an adsorbate by finite differences in the DFT code, 2 runs (94 atoms): 374 to 1,537 s each on 16 vCPUs (Intel Xeon)."]}